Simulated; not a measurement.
{"formula": "MnGaPa2O8", "space_group": "C2/m", "property": "relaxed structure and formation energy", "method": {"name": "r²SCAN", "program": "dft", "known_error": "On compounds of Pa to Cm in our tests, with or without rVV10, it missed over 50 measured formation enthalpies by 0.07 to 0.08 eV per atom and 147 volumes by 2.2% on average. Its competing phases and elements may have used any of our builds. Put on one zero, their energies agreed within 0.13 meV per atom in nine of ten, but about one magnetic run in fifty ended in another state."}, "notes": ["A learned potential took the relaxation's first steps, and DFT finished it. No distortion of lower symmetry was looked for, except any that an order of spins or orbitals brings, so the crystal may be unstable against one.", "The values with spin–orbit coupling rest on a further run, with no atom moved and the spins started along c. All the others leave it out. With Pa to Cm we haven't tested the coupling's effect on the formation energy against measurement, and it can differ much between functionals and between programs.", "The hull is built from a list of measured and predicted phases of these elements, in the same method. Most of those were relaxed by a learned potential and then loosely by DFT, which in a few left the potential's cell as it was.", "In our tests the cohesive energies of 22 transition metals missed by 0.4 eV per atom on average, and a compound carries its elements' errors in proportion.", "In our tests the cohesive energies of Th to Cm missed by up to 1 eV per atom.", "A label such as O1 counts that element's sites, in the structure's order.", "Our list of phases has no other structure of this formula, so none was compared.", "Few compounds of Pa have been made, so a missing competing phase is likelier than usual.", "Protactinium has no stable isotope, so this crystal is radioactive.", "Its gap is called direct or indirect in the zone of the magnetic cell, which is twice as large as the crystal's primitive cell and folds its bands.", "r²SCAN can choose the wrong magnetic order, or give one to a crystal that really has none."], "caution": "Some of these results are doubtful; see the notes after them.", "structure": {"cell": {"a": 6.772, "b": 6.432, "c": 7.148, "beta": 95.26}, "sites": [["Mn", "2a", 0, 0, 0], ["Ga", "2c", 0, 0, 0.5], ["Pa", "4i", 0.4945, 0, 0.2512], ["O", "4g", 0, 0.2935, 0], ["O", "4h", 0, 0.2956, 0.5], ["O", "4i", 0.1787, 0, 0.2286], ["O", "4i", 0.1994, 0, 0.7119]], "relaxed_in": "r²SCAN", "before_relaxation": {"source": "a calculated one from the Alexandria database", "space_group": "C2/m", "cell": {"a": 6.849, "b": 6.548, "c": 7.153, "beta": 94.93}, "sites": [["Mn", "2a", 0, 0, 0], ["Ga", "2c", 0, 0, 0.5], ["Pa", "4i", 0.4961, 0, 0.2516], ["O", "4g", 0, 0.296, 0], ["O", "4h", 0, 0.2976, 0.5], ["O", "4i", 0.1824, 0, 0.2312], ["O", "4i", 0.1986, 0, 0.7129]]}}, "values": {"formation_energy_eV_per_atom": -3.0, "energy_above_hull_meV_per_atom": 114, "cohesive_energy_eV_per_atom": 6.46, "band_gap_eV": 2.15, "gap_is_direct": false, "least_direct_gap_eV": 2.2, "density_g_per_cm3": 7.66, "volume_Å3_per_atom": 12.92, "magnetic_order": "antiferromagnetic", "kind_of_order_is_decided_in_this_method": true, "net_moment_μB_per_formula_unit": 0.0, "formation_energy_with_spin_orbit_eV_per_atom": -3.018, "band_gap_with_spin_orbit_eV": 2.08, "dimensions_of_bonding": 3, "is_polar": false, "nearest_neighbours_Å": {"Mn–O": 1.89, "Ga–O": 1.9, "Pa–O": 2.07}, "neighbours": {"Mn": "6 O (2 at 1.89, 2 at 1.94 and 2 at 2.56 Å)", "Ga": "6 O (2 at 1.90, 2 at 1.93 and 2 at 2.38 Å) [GaO₄ square]", "Pa": "6 O at 2.07 to 2.24 Å [PaO₆ octahedron, angles 73 to 107°]", "O1": "1 Mn at 1.89 Å and 2 Pa at 2.24 Å", "O2": "1 Ga at 1.90 Å and 2 Pa at 2.21 Å", "O3": "1 Mn at 1.94 Å, 1 Pa at 2.13 Å and 1 Ga at 2.38 Å", "O4": "1 Ga at 1.93 Å, 1 Pa at 2.07 Å and 1 Mn at 2.56 Å"}, "shortest_distances_of_other_pairs_Å": {"Pa–Pa": 3.55, "Mn–Ga": 3.57, "Mn–Pa": 3.65, "Ga–Pa": 3.67}, "lowest_mixture_of_other_formulas": [{"formula": "MnPaO4", "space_group": "P2/c", "share_of_atoms": 0.5, "formation_energy_eV_per_atom": -3.113, "structure_is_by_analogy": true}, {"formula": "Pa2O5", "space_group": "R-3m", "share_of_atoms": 0.292, "formation_energy_eV_per_atom": -3.848, "structure_is_from": "our own calculations"}, {"formula": "Ga2O3", "space_group": "C2/m", "share_of_atoms": 0.208, "formation_energy_eV_per_atom": -2.087, "structure_is_from": "the Materials Project"}], "energy_above_that_mixture_meV_per_atom": 114}, "notes_on_the_results": {"notes": ["Through its 6 O, Mn shares edges with 2 Ga, and corners with 8 Pa. Through its 6 O, Ga shares edges with 2 Mn, and corners with 8 Pa. Through its 6 O, Pa shares edges with 2 Pa, and corners with 4 Mn and 4 Ga.", "The formation energy is relative to antiferromagnetic δ-Mn (lower in r²SCAN than its usual form), α-Ga, tetragonal Pa and O₂ molecules.", "Without a U, the gap in r²SCAN of a compound with moments on an open d shell can be several times too narrow."]}, "run_times": {"relaxation_and_ground_state": ["The learned potential PET-OMat, first guess at the structure, which DFT may not use (12 atoms): 8 s on 4 vCPUs (Intel Xeon).", "r²SCAN single point, 5 runs (spin-polarised): from 20 s (12 atoms, 72 k-points, light settings) to 36 s (24 atoms, 32 k-points, light settings) on 4 vCPUs (Intel Xeon), summing to 2.3 min.", "r²SCAN single point, 5 runs (spin-polarised): from 11 s (24 atoms, 36 k-points, light settings) to 22 s (24 atoms, 128 k-points) on 16 vCPUs (Intel Xeon), summing to 77 s.", "r²SCAN relaxation (12 atoms, 64 k-points, spin-polarised, 7 steps): 11 s on 16 vCPUs (Intel Xeon).", "r²SCAN single point with band energies, 3 runs (24 atoms, spin-polarised): from 14 s (3×3×3 k-mesh, bands at 11 k-points) to 45 s (128 k-points, bands at 85 k-points) on 16 vCPUs (Intel Xeon), summing to 85 s.", "r²SCAN+SOC single point with band energies (24 atoms, 3×3×3 k-mesh, bands at 11 k-points): 47 s on 16 vCPUs (Intel Xeon).", "Together these used 68 vCPU-minutes."]}}